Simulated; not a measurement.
{"formula": "NaIrIn5", "space_group": "P4/mmm", "property": "plasma frequency and Fermi velocity", "method": {"name": "r²SCAN", "program": "The DFT code and BoltzTraP2 26.3.1", "known_error": "In our tests on 28 metals, its plasma frequencies missed the measured ones by 13% in the median and were mostly too high, most of all in the magnets Fe and FeSn, at 1.7 and 2.6 times the measured."}, "notes": ["BoltzTraP2 interpolated the bands from 784 irreducible k-points. The sums over the Fermi surface are at 300 K, without spin–orbit coupling. The plasma frequency is Drude's, unscreened. All electrons are taken to have one mean free path λ, which isn't calculated. Correlations that make electrons heavier are left out."], "structure": {"cell": {"a": 4.65, "c": 7.445}, "sites": [["Na", "1a", 0, 0, 0], ["Ir", "1b", 0, 0, 0.5], ["In", "1c", 0.5, 0.5, 0], ["In", "4i", 0, 0.5, 0.2986]], "relaxed_in": "r²SCAN", "starting_structure": "a calculated one from the Alexandria database"}, "values": {"plasma_frequency_eV": 5.46, "rms_fermi_velocity_1e5_m_per_s": 8.95, "resistivity_times_mean_free_path_1e-16_ohm_m2": 15.6, "lowest_plasma_frequency_eV": 5.45, "highest_plasma_frequency_eV": 5.47, "resistivity_times_mean_free_path_along_best_axis_1e-16_ohm_m2": 15.5, "resistivity_times_mean_free_path_along_worst_axis_1e-16_ohm_m2": 15.7}, "ground_state": {"method": "r²SCAN", "program": "dft", "energy_above_hull_meV_per_atom": 27, "magnetic_order": "none"}, "notes_on_the_results": {"notes": ["The plasma frequency is 5.45 eV in the ab plane and 5.47 along c, with a root mean square of 5.46. On their own k-mesh, these sums have 0.33 states per eV and atom at the Fermi level.", "The resistivity times λ is 15.7 × 10⁻¹⁶ Ω m² in the ab plane and 15.5 along c, with a harmonic mean of 15.6."]}, "run_times": {"this_property": ["r²SCAN single point with band energies, 2 runs (7 atoms, 294 k-points): 18 s (bands at 128 k-points) and 20 s (bands at 60 k-points) on 4 vCPUs (Intel Xeon).", "r²SCAN single point with band energies, 5 runs (7 atoms, 294 k-points): from 7 s (bands at 320 k-points) to 22 s (bands at 784 k-points) on 16 vCPUs, summing to 61 s.", "BoltzTraP2, band interpolation and Boltzmann transport, 4 runs (7 atoms, 5 bands): from 10 s (60 irreducible k-points) to 11 s (784 irreducible k-points) on 4 vCPUs (AMD EPYC), summing to 43 s.", "Together these used 22 vCPU-minutes."]}}